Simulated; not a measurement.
{"formula": "KCdF3", "space_group": "Pm-3m", "property": "Seebeck coefficient against doping and temperature", "of": {"carriers": "holes"}, "method": {"name": "Boltzmann equation at a constant relaxation time, on r²SCAN's bands with spin–orbit coupling", "program": "The DFT code and BoltzTraP2 26.3.1", "known_error": "In our only tests with gaps over 1 eV in r²SCAN, on three oxides and TiCoSb, whose gaps reach 2.2 eV, it fell short of all 14 measured coefficients, typically by a third."}, "notes": ["BoltzTraP2 interpolated the bands from 153 k-points that symmetry leaves distinct, and misses further points near the edges by about 1 meV.", "Each mass is that of one parabolic band with as many holes and the same conductivity or Seebeck coefficient.", "While one sign of carrier conducts, the coefficient depends on how the relaxation time changes with energy, and not on its length. The second set of values has scattering in proportion to the density of states, which in doped crystals missed measurements by more, nearly always falling short, and sometimes had the wrong sign.", "Doping only moves the Fermi level in the static crystal's bands, which is crude at 10²¹ per cm³. Phonon drag and polarons are left out, and whether the crystal can be so doped or so heated isn't calculated.", "The remaining notes are on the crystal's structure and ground state.", "A real form can lie above another if it is made at high pressure or temperature. DFT can also misrank two forms, as r²SCAN puts rutile above anatase, and hcp Co above bcc.", "The gap of a halide in r²SCAN is typically 25 to 35% too narrow, by our tests."], "caution": "Some of these results are doubtful; see the notes after them.", "structure": {"cell": {"a": 4.386}, "sites": [["K", "1a", 0, 0, 0], ["Cd", "1b", 0.5, 0.5, 0.5], ["F", "3c", 0, 0.5, 0.5]], "relaxed_in": "r²SCAN", "starting_structure": "a calculated one from the Materials Project"}, "values": {"net_doping_per_cm3": [1e+18, 1e+19, 1e+20, 1e+21], "seebeck_coefficient_microvolt_per_K": {"300 K": [697, 499, 301, 107], "600 K": [754, 556, 357, 160], "900 K": [786, 588, 389, 191]}, "seebeck_coefficient_with_scattering_by_density_of_states_microvolt_per_K": {"300 K": [695, 497, 299, 108], "600 K": [755, 557, 358, 161], "900 K": [788, 589, 391, 192]}, "conductivity_over_relaxation_time_1e18_per_ohm_m_s": {"300 K": [0.027, 0.27, 2.7, 26], "600 K": [0.026, 0.26, 2.6, 25], "900 K": [0.025, 0.25, 2.5, 24]}, "fermi_level_below_the_valence_band_top_eV": {"300 K": [-0.16, -0.1, -0.04, 0.05], "600 K": [-0.35, -0.23, -0.11, 0.04], "900 K": [-0.56, -0.38, -0.2, 0.01]}, "conductivity_mass_in_electron_masses": {"300 K": [1.1, 1.1, 1.1, 1.1], "600 K": [1.1, 1.1, 1.1, 1.1], "900 K": [1.1, 1.1, 1.1, 1.2]}, "seebeck_mass_in_electron_masses": {"300 K": [4.9, 4.8, 4.8, 3.9], "600 K": [3.8, 3.8, 3.7, 3.3], "900 K": [3.2, 3.2, 3.2, 3.0]}, "highest_power_factor_over_relaxation_time_1e10_W_per_m_K2_s": {"300 K": 35, "600 K": 64, "900 K": 89}, "doping_at_that_power_factor_per_cm3": {"300 K": 4e+20, "600 K": 9e+20, "900 K": 1e+21}, "seebeck_coefficient_at_that_power_factor_microvolt_per_K": {"300 K": 172, "600 K": 173, "900 K": 191}, "gap_of_these_bands_eV": 3.83}, "ground_state": {"method": "r²SCAN", "program": "dft", "energy_above_hull_meV_per_atom": 27, "magnetic_order": "none"}, "notes_on_the_results": {"notes": ["The bands have a gap of 3.83 eV, against a gap of 3.84 eV without spin–orbit coupling.", "Within 0.3 eV of their top, the valence bands have maxima at R (one valley, shared by 2 bands). Valleys with a barrier of under 15 meV between them count as one.", "The highest power factor is sought among the dopings of 10¹⁷ to 10²¹ per cm³ that give the coefficient the carriers' own sign, and leave the Fermi level within 0.5 eV of the gap. At 900 K it is still rising at one of those limits.", "The remaining notes are on the crystal's structure and ground state.", "The crystal lies 27 meV per atom above another structure of this formula, a measured one (COD 1530090) in space group Pnma."]}, "run_times": {"this_property": ["r²SCAN+SOC single point with band energies, 2 runs (5 atoms, 108 k-points): 13 s (bands at 28 k-points) and 20 s (bands at 77 k-points) on 4 vCPUs (Intel Xeon).", "r²SCAN+SOC single point with band energies (5 atoms, 108 k-points, bands at 88 k-points): 11 s on 16 vCPUs (Intel Xeon).", "BoltzTraP2, band interpolation and Boltzmann transport (5 atoms, 3 bands, 153 irreducible k-points): 7 s on 4 vCPUs (AMD EPYC).", "BoltzTraP2, band interpolation and search for valleys (5 atoms, 3 bands, 153 irreducible k-points): 4 s on 4 vCPUs (AMD EPYC).", "Together these used 5.9 vCPU-minutes."]}}